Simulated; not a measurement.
{"property": "core-level binding energies and their shifts (XPS)", "surface": "β-Si₃N₄(10-10) with 4.5 NH₂ and 4.5 NH per nm²", "species": "What this step leaves on the surface.", "step": "First ligand exchange, on β-Si₃N₄(10-10) with 4.5 NH₂ and 4.5 NH per nm²: Hf(NMe₂)₄ binds at N–H and loses NMe₂ as HNMe₂", "equation": "N–H* + Hf(NMe₂)₄ → N–Hf(NMe₂)₃* + HNMe₂", "notation": "A star marks what is bound to the surface. NMe₂ is dimethylamido.", "molecules": ["Hf(NMe₂)₄, tetrakis(dimethylamido)hafnium (TDMAH)", "HNMe₂, dimethylamine"], "structure_from": "r²SCAN+rVV10 in our DFT code relaxed it, after a search with a learned potential. In that functional the step's energy is -1.05 eV, where a negative one is downhill. That doesn't show that the step occurs, and the product may have lower forms.", "series": ["Core levels after a step on several surfaces: Hf(NMe₂)₄ binds at X–H and loses NMe₂ as HNMe₂, changing the surface", "Core levels after a step on β-Si₃N₄(10-10) with 4.5 NH₂ and 4.5 NH per nm²: M(NMe₂)₄ binds at N–H and loses NMe₂ as HNMe₂, changing the central atom M", "Core levels after a step on β-Si₃N₄(10-10) with 4.5 NH₂ and 4.5 NH per nm²: HfL₄ binds at N–H and loses L as HL, changing the ligand L"], "slab": "The slab was cut from the bulk crystal, with six planes of Si. Its lowest layers are held at the bulk's places, and their cut bonds are capped with H. Its top was annealed with the learned potential PET-MAD-S 1.6, and r²SCAN+rVV10 then chose among several forms. Here its cell has 36 Si, 57 N, 47 H, Hf and 6 C in all, on 1.32 nm², which makes 0.76 of the added species per nm².", "definition": "A binding energy is the energy that takes one electron out of that atom's core shell, with the other electrons relaxed and the nuclei held, as in the main line of an X-ray photoelectron spectrum (XPS). It counts from the clean face's vacuum level, with the substrate's own lines held where they are on the clean face, as spectra are aligned in practice. A measured spectrum counts from the sample's Fermi level, and so lies several eV lower, so it's the distances between the lines here, the substrate's included, that compare with one. A shift is this line less the other, so that a positive one is a higher binding energy. Its initial-state part is the change in the depth of the shell's Kohn–Sham level without a hole, and its final-state part is the rest, which is negative where the hole is better screened. Satellites, multiplets and vibrations are left out.", "method": "Plane-wave PAW DFT in VASP 6.6.1, in r²SCAN, HSE06 and PBEsol, all on that one structure, with a cutoff of 450 eV, real-space projectors, Gaussian smearing of 0.05 eV, the Γ point, and the Coulomb kernel cut off across the vacuum. The PAW files are Si_GW, N_GW, H, Hf_sv_GW and C. Each energy is the difference of two self-consistent total energies, with and without the hole (ΔSCF). The hole is spherical and has no spin, and the rest of the core is frozen. The runs have no spin. The electron leaves the slab. Our own classical correction turns the thin slab, with a hole in every cell, into a thick solid with one hole. It treats the hole as a charge in a layered dielectric (after Komsa and Pasquarello, Phys. Rev. Lett. 110, 095505, 2013), whose permittivity is the slab's own answer to a field in r²SCAN. With a hole the bands' fillings are held, with few or no empty bands, so VASP's warnings of too few bands and of their order are expected. The energy is minimised until a step gains under 3 meV, or for at most 16 steps (twice, if those still gain over 30), in PBEsol from the ground state's orbitals, and then in each other functional from the last one's. That aims at the state which grows out of the ground state, though where the hole pulls an empty level down, electrons can drift into it. Charges are Bader's, from critic2, and count the hole's own. They're only a rough guide to a shift, since a hole makes its atom's basin swell, and the border between two atoms of one element moves easily. So a species' gain of Bader electrons overstates what the hole draws from the slab, most of all where its atom is bonded to the surface. A bond here is a distance within about 0.4 Å of the sum of two covalent radii.", "scale": "The calculation gives only differences, so each functional is made to match one measured line of each element, which no shift depends on: Hf 4f7/2 at 14.2 eV from the Fermi level in hafnium (as given by the X-Ray Data Booklet), with HSE06 made to match r²SCAN on HfCl4 gas instead; N 1s at 405.52 eV in NH3 gas (as given by Jana and Herbert, 2023); C 1s at 290.84 eV in CH4 gas (as given by Wang and Chong, 2025); Si 2p3/2 at 107.1 eV in SiH4 gas (our estimate from the 107.3 eV that Ozaki et al., 2016 give for Si 2p, which we take for the doublet's centre). ", "known_errors": "Our lab check was on OH, water and small molecules on oxides, half of them on TiO₂. r²SCAN missed 14 measured shifts between two lines of one element in one sample by 0.30 eV on average, or 11% of their mean size (HSE06 by 0.31 eV and PBEsol by 0.29 eV), and by 1.1 at most, and had the right sign in 14 of the 14 of 0.2 eV or more. It missed 4 distances between lines of unlike elements by 0.34 eV on average, or 0.16% (HSE06 by 0.26 eV and PBEsol by 0.53 eV), and by 0.5 at most. That met our own marks. It had no case like this one, with such a species on this sort of substrate, so these values' errors may be larger. A transition metal's own line in a compound is less sure: r²SCAN missed 6 measured shifts of Ti, Cr, Fe and Co between gases by 0.45 eV on average, or 18% (HSE06 by 0.30 eV). The scale of Hf is set in a metallic crystal, and carries over to other materials less well. On such scales r²SCAN's binding energies of gases were off from measurements by -0.1 to +0.1 eV for Sn, -1.2 to -0.3 eV for Ti, -1.1 to -0.3 eV for Cr, +0.3 to +0.4 eV for Fe and +0.2 to +0.9 eV for Co (at most 0.3%), and no other element was tested. A distance between such a line and another element's has that error too, and shifts between like compounds should be surer. On the molecules by which we chose the PAW files, r²SCAN's shifts differed on average from those of all-electron PySCF, whose whole core relaxes, by 0.04 eV for Hf (2%; 3 molecules; 0.25 eV in the final-state part alone), 0.04 eV for N (1%; 8 molecules; 0.02 eV in the final-state part alone), 0.05 eV for C (1%; 10 molecules; 0.03 eV in the final-state part alone) and 0.18 eV for Si (7%; 6 molecules; 0.11 eV in the final-state part alone). In tests on a few insulators and semiconductors, a line moved by 0.03 eV on average and 0.16 at most with the holes twice as far apart, at the same coverage (21 holes, in PBEsol); by 0.03 eV on average and 0.10 at most with a thicker slab (9 holes, in PBEsol); by 0.01 eV on average and 0.08 at most with a finer k-mesh (15 holes, in PBEsol); by 0.03 eV on average and 0.13 at most with a cutoff of 600 eV and exact projectors (9 holes, in r²SCAN). Between our thin slabs of one compound, the distance of the substrate's own lines from each other varies by up to about 0.4 eV (0.7 in SrTiO₃). No shift of a surface species from a free molecule was checked against measurements, and such a one also has the error of the face's vacuum level. The lines are for this coverage, and include the field of the species in the other cells. In three PBEsol tests outside metals, a quarter of the coverage moved a line by 0.14 to 0.37 eV, or 14 to 27% of the species' change to the vacuum level. A line also depends on its structure: bonds 0.02 Å shorter moved one molecule's Hf 4f by 0.22 eV.", "substrate": {"about": "Its own lines are of a hole on one atom near the clean slab's middle, which is only 4 Å under its outermost atoms, moved by their initial-state shifts to the mean of that element's atoms there.", "binding_energy_eV": {"Si 2p3/2": {"r²SCAN": 105.57, "HSE06": 105.59, "PBEsol": 105.45}, "N 1s": {"r²SCAN": 401.35, "HSE06": 401.4, "PBEsol": 401.47}}, "electronic_permittivity_in_the_slab's_middle_in_r²SCAN": 3.7, "change_of_the_vacuum_level_from_the_clean_face's_in_r²SCAN_eV": 0.27}, "lines": [{"line": "Hf 4f7/2", "atom": "Hf1", "which_is": "Hf in C6H18HfN3, bonded to 3 N, and to 2 N of the surface", "atoms_like_it_with_itself": 1, "bond_lengths_ang": {"N": [2.04, 2.08, 2.08], "surface N": [2.13, 2.37]}, "height_over_the_clean_face's_outermost_heavy_atom_ang": 1.3, "binding_energy_eV": {"r²SCAN": 19.27, "HSE06": 19.24, "PBEsol": 18.94}, "shifts": [{"from": "free Hf(NMe2)4's Hf bonded to 4 N", "eV": {"r²SCAN": -0.93, "HSE06": -0.95, "PBEsol": -0.98}, "initial-state_part_in_r²SCAN_eV": -0.12, "final-state_part_in_r²SCAN_eV": -0.81}], "in_r²SCAN": {"bader_charge_without_and_with_the_hole_e": [2.4, 2.41], "species'_gain_of_bader_electrons_with_the_hole": 0.29, "correction_for_the_hole's_images_already_included_eV": 2.6}}, {"line": "N 1s", "atom": "N2", "which_is": "N in C6H18HfN3, bonded to 2 C and Hf", "atoms_like_it_with_itself": 3, "bond_lengths_ang": {"C": [1.45, 1.45], "Hf": [2.08]}, "height_over_the_clean_face's_outermost_heavy_atom_ang": 1.1, "binding_energy_eV": {"r²SCAN": 401.55, "HSE06": 401.55, "PBEsol": 401.69}, "shifts": [{"from": "the substrate's own line", "eV": {"r²SCAN": 0.2, "HSE06": 0.14, "PBEsol": 0.22}, "initial-state_part_in_r²SCAN_eV": 0.0, "final-state_part_in_r²SCAN_eV": 0.2}, {"from": "free Hf(NMe2)4's N bonded to 2 C and Hf", "eV": {"r²SCAN": -1.41, "HSE06": -1.46, "PBEsol": -1.44}, "initial-state_part_in_r²SCAN_eV": -0.53, "final-state_part_in_r²SCAN_eV": -0.88}], "in_r²SCAN": {"bader_charge_without_and_with_the_hole_e": [-1.3, -1.2], "species'_gain_of_bader_electrons_with_the_hole": 0.14, "range_of_the_like_atoms'_initial-state_shifts_from_this_one_eV": [-0.13, 0.17], "correction_for_the_hole's_images_already_included_eV": 2.55}}, {"line": "C 1s", "atom": "C3", "which_is": "C in C6H18HfN3, bonded to 3 H and N", "atoms_like_it_with_itself": 6, "bond_lengths_ang": {"H": [1.09, 1.11, 1.11], "N": [1.44]}, "height_over_the_clean_face's_outermost_heavy_atom_ang": 1.2, "binding_energy_eV": {"r²SCAN": 289.46, "HSE06": 289.47, "PBEsol": 289.42}, "shifts": [{"from": "free Hf(NMe2)4's C bonded to 3 H and N (the mean of 8 such atoms, at 290.92 eV in r²SCAN, which lie from 290.85 to 290.98)", "eV": {"r²SCAN": -1.46, "HSE06": -1.47, "PBEsol": -1.47}, "initial-state_part_in_r²SCAN_eV": -0.46, "final-state_part_in_r²SCAN_eV": -1.0}], "in_r²SCAN": {"bader_charge_without_and_with_the_hole_e": [0.4, -0.75], "species'_gain_of_bader_electrons_with_the_hole": 0.09, "range_of_the_like_atoms'_initial-state_shifts_from_this_one_eV": [-0.13, 0.21], "correction_for_the_hole's_images_already_included_eV": 2.55}}, {"line": "N 1s", "atom": "N4", "which_is": "surface N bonded to 2 H and Si, and to Hf of the species", "atoms_like_it_with_itself": 1, "bond_lengths_ang": {"H": [1.02, 1.03], "Si": [1.78], "species Hf": [2.37]}, "hydrogen_bonds": ["donated to N, 1.89 Å from the H"], "height_over_the_clean_face's_outermost_heavy_atom_ang": 0.0, "binding_energy_eV": {"r²SCAN": 402.64, "HSE06": 402.69, "PBEsol": 402.62}, "shifts": [{"from": "the substrate's own line", "eV": {"r²SCAN": 1.29, "HSE06": 1.29, "PBEsol": 1.14}, "initial-state_part_in_r²SCAN_eV": 0.69, "final-state_part_in_r²SCAN_eV": 0.6}], "in_r²SCAN": {"bader_charge_without_and_with_the_hole_e": [-1.69, -1.48], "correction_for_the_hole's_images_already_included_eV": 2.4}}, {"line": "N 1s", "atom": "N5", "which_is": "surface N bonded to H and Si, and to Hf of the species", "atoms_like_it_with_itself": 1, "bond_lengths_ang": {"H": [1.01], "Si": [1.7], "species Hf": [2.13]}, "hydrogen_bonds": ["donated to N, 2.28 Å from the H"], "height_over_the_clean_face's_outermost_heavy_atom_ang": 0.0, "binding_energy_eV": {"r²SCAN": 400.61, "HSE06": 400.66, "PBEsol": 400.73}, "shifts": [{"from": "the substrate's own line", "eV": {"r²SCAN": -0.74, "HSE06": -0.74, "PBEsol": -0.74}, "initial-state_part_in_r²SCAN_eV": -0.83, "final-state_part_in_r²SCAN_eV": 0.09}], "in_r²SCAN": {"bader_charge_without_and_with_the_hole_e": [-1.81, -1.46], "correction_for_the_hole's_images_already_included_eV": 2.42}}], "agreement_of_the_functionals": {"shifts_whose_sign_they_agree_on": 6, "shifts_whose_sign_they_disagree_on": 0, "their_mean_span": "0.06 eV, or 6% of the shifts' mean size"}, "clean_face's_top_atoms'_binding_energies_in_r²SCAN_eV": ["N bonded to 2 H and Si, 0.0 Å deep: 402.44", "N bonded to H and 2 Si, 2.2 Å deep: 401.51", "N bonded to 3 Si, 2.4 Å deep: 401.51"], "structure": {"about": "In Å, with z along the outward normal. The atoms with lines are numbered, and the rest of the species and the slab's nearest atoms follow.", "cell_ang": [[11.558, 0.0, 0.0], [-1.572, 11.451, 0.0], [0.0, 0.0, 24.0]], "atoms": ["Hf1 0.00 0.00 0.00", "N2 0.07 2.07 -0.18", "C3 3.15 -0.73 -0.16", "N4 -1.99 -0.05 -1.29", "N5 0.20 -1.69 -1.27", "C -1.12 2.85 0.10", "C 1.21 2.94 -0.35", "H -0.95 3.57 0.92", "H -1.46 3.45 -0.77", "H -1.95 2.21 0.40", "H 1.11 3.63 -1.20", "H 2.12 2.35 -0.51", "H 1.38 3.57 0.54", "N 2.01 -0.14 0.50", "C 2.43 0.52 1.72", "H 2.83 -1.22 -1.08", "H 3.66 -1.47 0.48", "H 3.91 0.03 -0.42", "H 1.58 1.00 2.21", "H 2.87 -0.18 2.44", "H 3.18 1.31 1.52", "C -1.48 -1.72 2.03", "N -0.99 -0.39 1.74", "C -1.20 0.52 2.85", "H -1.30 -2.39 1.19", "H -1.00 -2.15 2.92", "H -2.57 -1.72 2.22", "H -0.83 1.51 2.61", "H -2.27 0.61 3.10", "H -0.69 0.17 3.76", "H 0.76 -2.41 -0.83", "H -2.23 -1.02 -1.07", "H -2.80 0.51 -0.98", "Si 0.28 -1.77 -2.96", "Si -1.91 0.12 -3.05", "H 3.89 -0.34 -2.64", "H -3.62 2.50 -0.81", "H -0.31 3.32 -2.73", "H 2.70 -3.44 -0.65", "H 1.66 1.59 -2.63", "H 3.76 -5.55 -0.88", "H 5.87 -7.54 -0.93", "N -0.29 -0.22 -3.51", "N 1.91 -2.15 -3.49", "N 4.65 -5.83 -1.29", "N -2.98 -1.06 -3.72", "N -4.16 1.80 -1.30", "N -2.47 1.69 -3.47", "H -2.43 5.21 -2.77", "N 3.58 -6.78 -3.70", "N 2.28 -4.04 -1.35", "N 3.71 -0.02 -3.58", "N -0.78 -2.96 -3.70", "N -0.67 3.79 -3.55"]}, "run_times": ["the ground state of a slab in VASP, in PBEsol and then r²SCAN and then HSE06, with its answer to a field (147 atoms): 1,023 s on 16 vCPUs (AMD EPYC).", "a core hole of a slab in VASP, in PBEsol and then r²SCAN and then HSE06, 5 runs (147 atoms): 507 to 938 s each on 16 vCPUs (AMD EPYC, Intel Xeon)."]}